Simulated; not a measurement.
{"formula": "Mg3MnS4", "space_group": "P-43m", "property": "effective masses", "method": {"name": "r²SCAN without spin–orbit coupling or phonons, as the bare bands' conductivity masses, averaged over each edge's carriers at 300 K", "program": "The DFT code and BoltzTraP2 26.3.1", "known_error": "We have no test on magnets, whose masses depend strongly on the functional."}, "notes": ["The distance to the next band is the least at one k-point, among the states within 0.1 eV of the edge.", "The masses are averaged over magnetic domains.", "The moments are held in their order, which a real crystal may have lost at 300 K. Another order, even of nearly the same energy, can halve or double a heavy mass.", "The remaining notes are on the crystal's structure and ground state.", "r²SCAN can choose the wrong magnetic order, or give one to a crystal that really has none."], "caution": "The crystal's structure or ground state is in some doubt; see the notes after the results.", "values": {"electron_mass_mₑ": 1.3, "electron_density_of_states_mass_mₑ": 1.2, "effective_density_of_conduction_states_at_300_K_per_cm3": 3.5e+19, "distance_to_the_next_conduction_band_of_its_spin_eV": 0.08, "hole_mass_mₑ": 1.5, "hole_density_of_states_mass_mₑ": 4.2, "effective_density_of_valence_states_at_300_K_per_cm3": 2.2e+20, "distance_to_the_next_valence_band_of_its_spin_eV": 0.0}, "structure": {"cell": {"a": 5.645}, "sites": [["Mg", "3c", 0, 0.5, 0.5], ["Mn", "1a", 0, 0, 0], ["S", "4e", 0.2484, 0.2484, 0.2484]], "relaxed_in": "r²SCAN", "starting_structure": "a calculated one, made by putting other elements into a structure from the Materials Project or the Crystallography Open Database and relaxing it with the learned potential PET-OMat"}, "ground_state": {"method": "r²SCAN", "program": "dft", "energy_above_hull_meV_per_atom": 34, "magnetic_order": "antiferromagnetic"}, "notes_on_the_results": {"notes": ["The magnetic cell is twice as large as the crystal's primitive cell. That folds the bands, so the next band can be the same one, brought from another wavevector.", "The remaining notes are on the crystal's structure and ground state.", "Another structure of this formula, one from Alexandria in space group P2/c, lies 15 meV per atom below the crystal.", "Without a U, the gap in r²SCAN of a compound with moments on an open d shell can be several times too narrow."]}, "run_times": {"this_property": ["r²SCAN single point with band energies, 6 runs (16 atoms, 128 k-points, spin-polarised): from 13 s (bands at 26 k-points) to 65 s (bands at 320 k-points) on 16 vCPUs (AMD EPYC), summing to 4.4 min.", "BoltzTraP2, band interpolation and Boltzmann transport (16 atoms, 18 bands, 484 irreducible k-points): 14 s on 4 vCPUs (AMD EPYC).", "Together these used 71 vCPU-minutes."]}}